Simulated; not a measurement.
{"formula": "YCuS2", "space_group": "Pnma", "property": "orbital make-up of the electronic states", "method": {"name": "r²SCAN, with Löwdin's projections of the states", "program": "our DFT code", "known_error": "In our tests on 61 crystals, our DFT code and VASP agreed within 0.05 eV on a centre and 1 point on a share nine times in ten, but another choice of orbitals often changes a share by 10 to 60% of itself, and typically moves a centre by 0.1 eV, or by 0.3 for an early metal's d and 0.7 for a metal's p."}, "notes": ["Our DFT code projects the states on free atoms' orbitals, made orthogonal by Löwdin's method, and our own script averages over energy, so counts and shares are approximate.", "A shell's centre is the mean energy of the middle 80% of its filled states, over all its element's atoms, and its marks are the means around their 10% and 90% points. Its count includes its share of the bonds, so a formally empty shell has one too.", "Energies are from the valence-band top, and states are counted down to −12 eV, or −17 for Y 4d and S 3p. A shell may have gaps between its marks, so its centre is a mean and needn't be a level. Weight in a distant band can pull a mark far out, and the centre too.", "The shares of the highest filled and the lowest empty state are means over any states that are degenerate with them. Those within 0.3 eV can differ, since a flatter band nearby can outweigh that state.", "The rest of the states lies in shells that aren't named, such as most elements' outer s, or in no orbital, as between the atoms. Most metals' empty p shells aren't projected on, so their neighbours' counts and shares take in part of that weight.", "The d shell of Y is wide enough to take in part of the neighbours' states, so its weight in the filled states can be too high.", "The remaining notes are on the crystal's structure and ground state.", "r²SCAN puts Cu's and Ag's filled d levels too high, so such a compound's gap is typically 0.6 to 1.1 eV too narrow, and can close."], "values": {"filled_shells": {"Y 4d": {"electrons_per_atom": 1.8, "centre_eV": null, "lower_mark_eV": null, "upper_mark_eV": -0.9}, "Cu 3d": {"electrons_per_atom": 9.7, "centre_eV": -1.8, "lower_mark_eV": -3.7, "upper_mark_eV": -0.6}, "S 3p": {"electrons_per_atom": 4.9, "centre_eV": -3.22, "lower_mark_eV": -5.0, "upper_mark_eV": -0.8}}, "shares_within_0.3_eV_of_the_valence_band_top_percent": {"S 3p": 49, "Cu 3d": 45, "Y 4d": 4, "the rest": 3}, "shares_within_0.3_eV_of_the_conduction_band_bottom_percent": {"Y 4d": 69, "S 3p": 9, "Cu 3d": 6, "the rest": 15}, "shares_of_the_highest_filled_state_percent": {"S 3p": 54, "Cu 3d": 44, "Y 4d": 1, "the rest": 1}, "shares_of_the_lowest_empty_state_percent": {"Y 4d": 68, "S 3p": 9, "Cu 3d": 6, "the rest": 17}}, "structure": {"cell": {"a": 13.449, "b": 3.947, "c": 6.245}, "sites": [["Y", "4c", 0.1344, 0.25, 0.0023], ["Cu", "4c", 0.4564, 0.25, 0.1214], ["S", "4c", 0.2978, 0.25, 0.2562], ["S", "4c", 0.4612, 0.25, 0.7461]], "relaxed_in": "r²SCAN", "starting_structure": "a measured one from the Crystallography Open Database"}, "ground_state": {"method": "r²SCAN", "program": "our DFT code", "energy_above_hull_meV_per_atom": 0, "magnetic_order": "none"}, "notes_on_the_results": {"notes": ["Part of Y 4d lies far down, among the s bands, which pull its lower mark down to −12.1 eV, and can pull its centre too, which comes out at −4.01 eV, so neither is given as a value."]}, "run_times": {"this_property": ["Our DFT code, r²SCAN single point with density of states (16 atoms, 84 k-points, 630-point k-mesh for the density of states): 36 s on 16 vCPUs (Intel Xeon)."]}}